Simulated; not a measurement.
{"formula": "ZnIn2TeS3", "space_group": "P1", "property": "Seebeck coefficient against doping and temperature", "of": {"carriers": "electrons"}, "method": {"name": "Boltzmann equation at a constant relaxation time, on r²SCAN's bands with spin–orbit coupling and without rVV10", "program": "The DFT code and BoltzTraP2 26.3.1", "known_error": "In our only tests with gaps over 1 eV in r²SCAN, on three oxides and TiCoSb, whose gaps reach 2.2 eV, it fell short of all 14 measured coefficients, typically by a third."}, "notes": ["BoltzTraP2 interpolated the bands from 562 k-points that symmetry leaves distinct, and misses further points near the edges by about 1 meV.", "Each mass is that of one parabolic band with as many electrons and the same conductivity or Seebeck coefficient.", "The values without an axis are for grains of all orientations side by side. In so low a symmetry the axes are the conductivity's principal ones, which are found anew at each doping and temperature.", "While one sign of carrier conducts, the coefficient depends on how the relaxation time changes with energy, and not on its length. The second set of values has scattering in proportion to the density of states, which in doped crystals missed measurements by more, nearly always falling short, and sometimes had the wrong sign.", "Doping only moves the Fermi level in the static crystal's bands, which is crude at 10²¹ per cm³. Phonon drag and polarons are left out, and whether the crystal can be so doped or so heated isn't calculated.", "The remaining notes are on the crystal's structure and ground state.", "The gap in r²SCAN+rVV10 is typically 20 to 30% too narrow, by our tests."], "caution": "Some of these results are doubtful; see the notes after them.", "values": {"net_doping_per_cm3": [1e+18, 1e+19, 1e+20, 1e+21], "seebeck_coefficient_microvolt_per_K": {"300 K": [-290, -117, -32, null], "600 K": [-380, -193, -67, null], "900 K": [-440, -249, -106, null]}, "seebeck_coefficient_with_scattering_by_density_of_states_microvolt_per_K": {"300 K": [-242, -77, -8, null], "600 K": [-324, -140, -17, null], "900 K": [-375, -184, -32, null]}, "seebeck_coefficient_by_axis_microvolt_per_K": {"best conducting": {"300 K": [-288, -117, -33, null], "600 K": [-380, -193, -68, null], "900 K": [-440, -250, -109, null]}, "second": {"300 K": [-291, -118, -32, null], "600 K": [-381, -193, -67, null], "900 K": [-440, -248, -104, null]}, "third": {"300 K": [-291, -118, -32, null], "600 K": [-381, -194, -66, null], "900 K": [-440, -249, -103, null]}}, "conductivity_over_relaxation_time_1e18_per_ohm_m_s": {"300 K": [0.13, 1.3, 9.3, null], "600 K": [0.12, 1.2, 9.0, null], "900 K": [0.11, 1.1, 8.5, null]}, "conductivity_over_relaxation_time_by_axis_1e18_per_ohm_m_s": {"best conducting": {"300 K": [0.16, 1.5, 11, null], "600 K": [0.14, 1.4, 11, null], "900 K": [0.13, 1.3, 10, null]}, "second": {"300 K": [0.13, 1.2, 8.9, null], "600 K": [0.12, 1.1, 8.6, null], "900 K": [0.11, 1.0, 8.1, null]}, "third": {"300 K": [0.11, 1.1, 8.0, null], "600 K": [0.1, 1.0, 7.8, null], "900 K": [0.095, 0.92, 7.3, null]}}, "undoped_seebeck_coefficient_microvolt_per_K": {"900 K": -474}, "undoped_seebeck_coefficient_with_scattering_by_density_of_states_microvolt_per_K": {"900 K": -839}, "undoped_seebeck_coefficient_by_axis_microvolt_per_K": {"best conducting": {"900 K": -210}, "second": {"900 K": -594}, "third": {"900 K": -818}}, "undoped_conductivity_over_relaxation_time_1e18_per_ohm_m_s": {"900 K": 0.0004}, "undoped_conductivity_over_relaxation_time_by_axis_1e18_per_ohm_m_s": {"best conducting": {"900 K": 0.00056}, "second": {"900 K": 0.00032}, "third": {"900 K": 0.00032}}, "undoped_carriers_of_each_sign_per_cm3": {"900 K": 2800000000000000.0}, "fermi_level_above_the_conduction_band_bottom_eV": {"300 K": [-0.02, 0.07, 0.32, null], "600 K": [-0.1, 0.04, 0.31, null], "900 K": [-0.2, -0.01, 0.28, null]}, "conductivity_mass_in_electron_masses": {"300 K": [0.21, 0.22, 0.3, null], "600 K": [0.23, 0.24, 0.31, null], "900 K": [0.26, 0.26, 0.33, null]}, "seebeck_mass_in_electron_masses": {"300 K": [0.2, 0.2, 0.23, null], "600 K": [0.21, 0.21, 0.25, null], "900 K": [0.22, 0.22, 0.28, null]}, "highest_power_factor_over_relaxation_time_1e10_W_per_m_K2_s": {"300 K": 1.7, "600 K": 5.7, "900 K": 13}, "doping_at_that_power_factor_per_cm3": {"300 K": 7e+18, "600 K": 3e+20, "900 K": 3e+20}, "seebeck_coefficient_at_that_power_factor_microvolt_per_K": {"300 K": -136, "600 K": -55, "900 K": -82}, "with_a_coefficient_of_at_least_100_microvolt_per_K": {"highest_power_factor_over_relaxation_time_1e10_W_per_m_K2_s": {"600 K": 4.7, "900 K": 9.7}, "doping_at_that_power_factor_per_cm3": {"600 K": 2e+19, "900 K": 1e+20}, "seebeck_coefficient_at_that_power_factor_microvolt_per_K": {"600 K": -135, "900 K": -100}}, "gap_of_these_bands_eV": 1.52}, "structure": {"cell": {"a": 5.636, "b": 5.672, "c": 6.837, "alpha": 112.42, "beta": 112.2, "gamma": 91.64}, "sites": [["Zn", "1a", 0, 0, 0], ["In", "1a", 0.5124, 0.4818, 0.9941], ["In", "1a", 0.7378, 0.2176, 0.4791], ["Te", "1a", 0.1402, 0.6466, 0.703], ["S", "1a", 0.3581, 0.3534, 0.2422], ["S", "1a", 0.6344, 0.0946, 0.7533], ["S", "1a", 0.8934, 0.8575, 0.2417]], "relaxed_in": "r²SCAN+rVV10", "starting_structure": "a calculated one from the Open Quantum Materials Database"}, "ground_state": {"method": "r²SCAN+rVV10", "program": "dft", "energy_above_hull_meV_per_atom": 46, "magnetic_order": "none"}, "notes_on_the_results": {"notes": ["The bands have a gap of 1.52 eV, against a gap of 1.56 eV without spin–orbit coupling.", "Within 0.3 eV of their bottom, the conduction bands have minima at Γ (one valley).", "The undoped values hang on the gap, and the coefficient above all on the assumption that electrons and holes have the same relaxation time. At 900 K they hold only for a perfect crystal, since a real one's defects can outnumber so few carriers. At 900 K the coefficient can be tens of μV/K off, since the sums count no state over 18 kT from the Fermi level. At 300 and 600 K the gap is too wide for the sums to give them.", "A null Seebeck coefficient at one doping is where the Fermi level would lie over 0.5 eV beyond the gap, which wasn't calculated.", "The highest power factor is sought among the dopings of 10¹⁷ to 10²¹ per cm³ that give the coefficient the carriers' own sign, and leave the Fermi level within 0.5 eV of the gap. At 600 and 900 K it is still rising at one of those limits. At 600 and 900 K its coefficient is under 100 μV/K in size, so the carriers' own conduction of heat would leave a poor thermoelectric."]}, "run_times": {"this_property": ["r²SCAN single point (7 atoms, 4×4×4 k-mesh): 12 s on 4 vCPUs (AMD EPYC).", "r²SCAN single point (7 atoms, 294 k-points): 12 s on 16 vCPUs (AMD EPYC).", "r²SCAN single point with band energies (7 atoms, 4×4×4 k-mesh, bands at 202 k-points): 10 s on 16 vCPUs (AMD EPYC).", "r²SCAN single point with band energies (7 atoms, 4×4×4 k-mesh, bands at 7 k-points): 13 s on 4 vCPUs (AMD EPYC).", "r²SCAN+SOC single point with band energies, 3 runs (7 atoms, 4×4×4 k-mesh): from 21 s (bands at 168 k-points) to 34 s (bands at 274 k-points) on 16 vCPUs (AMD EPYC), summing to 79 s.", "BoltzTraP2, band interpolation and Boltzmann transport (7 atoms, 10 bands, 562 irreducible k-points): 17 s on 4 vCPUs (AMD EPYC).", "BoltzTraP2, band interpolation and search for valleys (7 atoms, 10 bands, 562 irreducible k-points): 11 s on 4 vCPUs (AMD EPYC).", "Together these used 30 vCPU-minutes."]}}